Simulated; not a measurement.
{"formula": "Au2SiTe4", "space_group": "I-42m", "property": "plasma frequency and Fermi velocity", "method": {"name": "r²SCAN+rVV10", "program": "The DFT code and BoltzTraP2 26.3.1", "known_error": "In our tests on 28 metals, its plasma frequencies missed the measured ones by 13% in the median and were mostly too high, most of all in the magnets Fe and FeSn, at 1.7 and 2.6 times the measured."}, "notes": ["BoltzTraP2 interpolated the bands from 278 irreducible k-points. The sums over the Fermi surface are at 300 K, without spin–orbit coupling. The plasma frequency is Drude's, unscreened. All electrons are taken to have one mean free path λ, which isn't calculated. Correlations that make electrons heavier are left out."], "values": {"plasma_frequency_eV": 2.52, "rms_fermi_velocity_1e5_m_per_s": 3.75, "resistivity_times_mean_free_path_1e-16_ohm_m2": 31.7, "lowest_plasma_frequency_eV": 2.33, "highest_plasma_frequency_eV": 2.87, "resistivity_times_mean_free_path_along_best_axis_1e-16_ohm_m2": 27.1, "resistivity_times_mean_free_path_along_worst_axis_1e-16_ohm_m2": 34.7}, "structure": {"cell": {"a": 5.834, "c": 12.076}, "sites": [["Au", "4d", 0, 0.5, 0.25], ["Si", "2a", 0, 0, 0], ["Te", "8i", 0.2358, 0.2358, 0.3926]], "relaxed_in": "r²SCAN+rVV10", "starting_structure": "a calculated one from the Alexandria database"}, "ground_state": {"method": "r²SCAN+rVV10", "program": "dft", "energy_above_hull_meV_per_atom": 104, "magnetic_order": "none"}, "notes_on_the_results": {"notes": ["The plasma frequency is 2.33 eV in the ab plane and 2.87 along c, with a root mean square of 2.52. On their own k-mesh, these sums have 0.51 states per eV and atom at the Fermi level.", "The resistivity times λ is 34.7 × 10⁻¹⁶ Ω m² in the ab plane and 27.1 along c, with a harmonic mean of 31.7."]}, "run_times": {"this_property": ["r²SCAN+rVV10 single point with band energies (7 atoms, 245 k-points, bands at 46 k-points): 11 s on 4 vCPUs (AMD EPYC).", "r²SCAN+rVV10 single point with band energies, 4 runs (7 atoms, 245 k-points): from 18 s (bands at 105 k-points) to 27 s (bands at 320 k-points) on 16 vCPUs, summing to 86 s.", "BoltzTraP2, band interpolation and Boltzmann transport, 3 runs (7 atoms, 3 bands): from 3 s (46 irreducible k-points) to 4 s (105 irreducible k-points) on 4 vCPUs (Intel Xeon), summing to 10 s.", "Together these used 24 vCPU-minutes."]}}